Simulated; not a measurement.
{"formula": "Sn2(SO4)3", "space_group": "R-3", "property": "phonon spectrum", "method": {"name": "harmonic phonons by finite displacements in r²SCAN+rVV10", "program": "The DFT code for the forces and phonopy 4.13 for the interpolation, with our own scripts for the force constants and sums", "known_error": "In our tests of r²SCAN on insulators without moments, the highest optical frequency at Γ, without any longitudinal shift, was typically 1.3% from the measured one (91 crystals) and the entropy at 298 K 1.2% (62), with nine in ten within about 6 and 4%, but one soft polar mode was 30% too low."}, "notes": ["The force constants are from frozen waves at 4 distinct wavevectors, on a superlattice that is at least 17 Å across.", "The LO–TO splitting is from Born charges and ε∞ found by perturbation theory with r²SCAN.", "The optical frequencies at Γ are without the shift of the longitudinal modes.", "The sums over the modes are given whether or not the crystal survives to each temperature, and leave out anharmonicity and thermal expansion.", "An instability between the calculated wavevectors could be missed, as could a weak one to a uniform strain.", "The Debye temperature is that of a Debye spectrum with the same mean frequency, and can lie far from the usual one, which rests on the sound waves.", "The dispersion's lines are in the reciprocal axes of the conventional cell, and run from Γ up to the wave that doubles the primitive cell. A point with * is interpolated, which is least sure for the lowest branches, and can make a real mode imaginary. At ζ = 0 the longitudinal modes have their shift for that direction. Only the lowest and the highest modes are listed, and … stands for the rest.", "Wavevectors q are in the reciprocal axes of the conventional cell.", "The values leave out spin–orbit coupling.", "The remaining notes are on the crystal's structure and ground state.", "The gap in r²SCAN+rVV10 is typically 20 to 30% too narrow, by our tests."], "caution": "The crystal's structure or ground state is in some doubt; see the notes after the results.", "values": {"has_imaginary_modes": false, "highest_frequency_cm-1": 1301, "optical_frequencies_at_gamma_cm-1": [71, 74, 74, 86, 86, 93, 93, 93, 101, 107, 107, 121, 122, 122, 125, 125, 126, 134, 134, 140, 140, 159, 159, 160, 163, 169, 178, 186, 199, 199, 201, 201, 225, 247, 247, 255, 255, 269, 281, 291, 291, 296, 319, 319, 320, 430, 432, 432, 438, 439, 439, 445, 445, 453, 458, 458, 463, 575, 578, 578, 580, 580, 593, 601, 601, 604, 607, 607, 612, 646, 654, 654, 657, 657, 665, 946, 946, 971, 971, 990, 992, 995, 995, 998, 998, 1023, 1095, 1095, 1104, 1104, 1117, 1132, 1173, 1240, 1240, 1243, 1243, 1257, 1281], "highest_longitudinal_frequency_at_gamma_cm-1": 1301, "frequencies_at_zone_boundary_cm-1": {"q = (0, 1/2, 1)": [34, 59, 60, 64, 65, 67, 74, 78, 84, 85, 90, 94, 95, 102, 106, 110, 119, 128, 128, 130, 143, 145, 148, 149, 151, 164, 167, 168, 174, 184, 190, 191, 201, 212, 218, 220, 244, 244, 257, 269, 276, 278, 278, 300, 305, 314, 317, 323, 430, 432, 432, 436, 439, 442, 448, 449, 455, 456, 462, 463, 577, 577, 580, 583, 585, 587, 601, 601, 604, 608, 614, 614, 648, 649, 656, 658, 663, 664, 945, 950, 971, 975, 992, 994, 995, 1001, 1005, 1009, 1050, 1073, 1097, 1100, 1113, 1130, 1166, 1167, 1234, 1244, 1255, 1257, 1271, 1274], "q = (0, 0, 3/2)": [48, 52, 52, 62, 64, 64, 74, 80, 84, 84, 92, 92, 114, 114, 116, 116, 118, 128, 128, 132, 132, 139, 150, 150, 150, 150, 164, 169, 180, 185, 189, 189, 205, 205, 225, 226, 236, 236, 258, 258, 259, 281, 296, 303, 303, 316, 316, 339, 427, 431, 431, 439, 439, 440, 447, 449, 449, 455, 455, 469, 578, 578, 581, 581, 592, 593, 602, 602, 606, 606, 607, 611, 650, 656, 656, 656, 656, 662, 949, 949, 966, 966, 988, 998, 998, 998, 998, 1016, 1023, 1093, 1093, 1106, 1106, 1128, 1145, 1191, 1238, 1238, 1245, 1245, 1281, 1300], "q = (1/2, 0, 1/2)": [49, 58, 60, 61, 64, 69, 82, 82, 88, 90, 91, 93, 98, 103, 109, 110, 122, 122, 128, 133, 137, 139, 147, 148, 151, 160, 166, 168, 175, 177, 195, 197, 204, 205, 208, 215, 236, 245, 255, 259, 278, 285, 289, 300, 308, 317, 324, 330, 428, 432, 434, 435, 436, 438, 445, 452, 454, 457, 458, 466, 576, 578, 578, 581, 584, 590, 602, 602, 605, 607, 612, 613, 649, 650, 656, 658, 662, 664, 945, 946, 975, 977, 992, 992, 996, 997, 1004, 1011, 1051, 1071, 1099, 1102, 1120, 1134, 1154, 1173, 1238, 1247, 1248, 1257, 1269, 1271]}, "dispersion_cm-1": {"(ζ, 0, 0)": {"ζ = 0": [0, 0, 0, 71, 74, 74, 86, 86, 93, 93, 101, 101, 107, 111, 121, 122, 125, 125, 126, 129, "…", 1240, 1243, 1243, 1257, 1258, 1281], "ζ = 3/4*": [33, 48, 55, 66, 71, 74, 76, 82, 82, 86, 89, 93, 102, 105, 114, "…", 1240, 1249, 1250, 1276, 1288], "ζ = 3/2": [34, 59, 60, 64, 65, 67, 74, 78, 84, 85, 90, 94, 95, 102, 106, "…", 1244, 1255, 1257, 1271, 1274]}, "(ζ, ζ, 0)": {"ζ = 0": [0, 0, 0, 71, 74, 74, 86, 86, 93, 93, 101, 101, 107, 111, 121, 122, 125, 125, 126, 129, "…", 1240, 1243, 1243, 1257, 1258, 1281], "ζ = 1/3*": [47, 51, 57, 64, 66, 72, 74, 77, 80, 88, 94, 99, 101, 102, 107, "…", 1243, 1252, 1257, 1267, 1272], "ζ = 1/2": [34, 59, 60, 64, 65, 67, 74, 78, 84, 85, 90, 94, 95, 102, 106, "…", 1244, 1255, 1257, 1271, 1274]}, "(0, 0, ζ)": {"ζ = 0": [0, 0, 0, 71, 74, 74, 86, 86, 93, 93, 98, 101, 107, 107, 122, 122, 124, 125, 125, 126, 134, 134, 140, 140, 159, 159, "…", 1173, 1240, 1240, 1243, 1243, 1281, 1301], "ζ = 3/4*": [28, 32, 32, 70, 70, 71, 80, 82, 82, 92, 97, 97, 110, 110, 119, 119, 121, 123, 123, 133, 136, 136, 143, 143, "…", 1185, 1239, 1239, 1244, 1244, 1281, 1301], "ζ = 3/2": [48, 52, 52, 62, 64, 64, 74, 80, 84, 84, 92, 92, 114, 114, 116, 116, 118, 128, 128, 132, 132, 139, 150, 150, "…", 1191, 1238, 1238, 1245, 1245, 1281, 1300]}}, "density_of_states": {"bin_width_cm-1": 100, "percent_of_modes": [12, 19, 11, 4, 12, 6, 12, 0, 0, 8, 6, 5, 6, 0]}, "mean_frequency_cm-1": 497, "mean_frequency_by_element_cm-1": {"Sn": 153, "S": 678, "O": 509}, "debye_temperature_of_the_mean_frequency_K": 953, "widest_gap_cm-1": 270, "branch_groups": [{"branches": 48, "range_cm-1": [0, 339], "kinetic_energy_percent": {"O": 64, "Sn": 24, "S": 12}}, {"branches": 12, "range_cm-1": [427, 469], "kinetic_energy_percent": {"O": 95}}, {"branches": 12, "range_cm-1": [575, 614], "kinetic_energy_percent": {"O": 77, "S": 22}}, {"branches": 6, "range_cm-1": [646, 666], "kinetic_energy_percent": {"O": 67, "S": 30}}, {"branches": 4, "range_cm-1": [936, 982], "kinetic_energy_percent": {"O": 71, "S": 29}}, {"branches": 14, "range_cm-1": [988, 1191], "kinetic_energy_percent": {"O": 74, "S": 26}}, {"branches": 6, "range_cm-1": [1234, 1301], "kinetic_energy_percent": {"O": 57, "S": 43}}], "zero_point_energy_meV_per_atom": 92.4, "vibrational_free_energy_meV_per_atom": {"50 K": 92, "100 K": 90, "200 K": 80, "298 K": 64, "600 K": -16, "1000 K": -174}, "vibrational_entropy_J_per_K_mol_atoms": {"50 K": 1.9, "100 K": 5.8, "200 K": 12.9, "298 K": 18.6, "600 K": 31.8, "1000 K": 43.3}, "isochoric_heat_capacity_J_per_K_mol_atoms": {"50 K": 3.7, "100 K": 7.7, "200 K": 12.8, "298 K": 16.1, "600 K": 21.3, "1000 K": 23.4}, "isochoric_specific_heat_at_298_K_J_per_g_K": 0.522, "mean_on_site_force_constant_N_per_m": {"Sn": 272, "S": 1206, "O": 366}, "rms_displacement_along_one_axis_at_298_K_Å": {"Sn": 0.097, "S": 0.093, "O": 0.122}, "rms_displacement_along_one_axis_at_0_K_Å": {"Sn": 0.038, "S": 0.043, "O": 0.064}, "rms_displacement_by_axis_at_298_K_Å": {"Sn": {"c": 0.106, "perpendicular to c": 0.092}, "S": {"c": 0.104, "perpendicular to c": 0.087}, "O": {"c": 0.134, "perpendicular to c": 0.116}}}, "structure": {"cell": {"a": 8.518, "c": 21.757}, "sites": [["Sn", "6c", 0, 0, 0.1389], ["Sn", "6c", 0, 0, 0.3358], ["S", "18f", 0.008, 0.3286, 0.2504], ["O", "18f", 0.0215, 0.3081, 0.1852], ["O", "18f", 0.0729, 0.8462, 0.0674], ["O", "18f", 0.0754, 0.8558, 0.7191], ["O", "18f", 0.0865, 0.8612, 0.389]], "relaxed_in": "r²SCAN+rVV10", "starting_structure": "a calculated one from the Alexandria database"}, "ground_state": {"method": "r²SCAN+rVV10", "program": "dft", "energy_above_hull_meV_per_atom": 24, "magnetic_order": "none"}, "notes_on_the_results": {"notes": ["The zone's boundary is listed only where a wave doubles the cell. The softest mode there has 44% of its kinetic energy on O, 38% on Sn and 18% on S. O moves furthest.", "The remaining notes are on the crystal's structure and ground state.", "The crystal's relaxation moved far from the starting structure.", "Learned potentials relaxed some other structures of this formula and put them higher, and DFT didn't calculate them, so one may still be lower."]}, "run_times": {"this_property": ["r²SCAN+rVV10 single point, 154 runs: from 14 s (34 atoms, 4×4×4 k-mesh) to 2.0 min (68 atoms, 32 k-points) on 16 vCPUs, summing to 2.1 h.", "r²SCAN DFPT permittivity and Born charges with their ground state (34 atoms, 3×3×3 k-mesh, further k-points of its own for the field's response): 14 s on 16 vCPUs (AMD EPYC).", "phonopy, phonon spectrum and thermal properties from given force constants (34 atoms): 19 s on 4 vCPUs (AMD EPYC).", "phonopy, phonon density of states from given force constants (34 atoms): 9 s on 4 vCPUs (AMD EPYC).", "phonopy, phonon dispersion from given force constants (34 atoms): 3 s on 4 vCPUs (AMD EPYC).", "Together these used 34 vCPU-hours."]}}